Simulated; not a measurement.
{"material": "amorphous Hf₆₄Si₃₆ oxide", "nominal_atomic_percent": {"Hf": 21.33, "O": 66.67, "Si": 12.0}, "how_its_cells_were_made": "The learned potential PET-MAD-S 1.6 cooled 6 melts of about 100 atoms (starting temperature 4100 to 4500 K) at 89 to 99 K/ps, with its pressure corrected to DFT's, to 45% of their starting temperature, and then to 300 K in a few ps. VASP, in r²SCAN+rVV10 without spin, then relaxed each glass's atoms and volume at 0 K. Springs kept the hot anions from pairing. So fast a quench leaves more disorder than a real glass has, and the composition may really crystallise or unmix.", "cell": "Number 3 of 6. One cell's values scatter about the glass's.", "atoms_in_the_cell": {"Hf": 22, "O": 68, "Si": 12}, "structure": {"method": "A learned potential's quench, last relaxed in r²SCAN+rVV10 by our DFT code.", "cubic_cell_side_angstrom": 10.944, "positions_angstrom": {"Hf": [[9.12, 10.9, 9.51], [5.44, 3.44, 0.19], [10.34, 7.29, 9.46], [2.79, 6.64, 3.08], [8.68, 6.77, 6.68], [5.81, 7.81, 1.89], [0.11, 5.44, 1.53], [6.43, 1.18, 8.36], [1.32, 10.68, 10.23], [7.2, 8.38, 8.95], [8.68, 7.41, 3.56], [10.35, 1.22, 3.71], [2.39, 7.85, 10.93], [9.95, 2.24, 0.5], [4.62, 1.58, 5.06], [1.09, 0.05, 6.86], [6.33, 9.63, 5.49], [0.91, 7.15, 5.83], [5.13, 4.24, 7.74], [3.88, 7.36, 6.93], [2.21, 2.78, 2.76], [2.02, 3.53, 5.9]], "O": [[8.38, 0.61, 7.58], [4.59, 9.33, 7.19], [7.02, 10.39, 9.31], [10.85, 10.81, 8.45], [8.4, 1.67, 10.3], [0.96, 2.4, 4.51], [4.86, 10.51, 4.36], [5.65, 2.82, 9.3], [7.01, 8.64, 3.42], [0.7, 8.68, 10.06], [7.5, 8.58, 6.95], [5.38, 7.82, 5.45], [1.04, 2.13, 7.22], [6.11, 7.58, 10.67], [6.3, 2.2, 1.46], [9.0, 8.89, 9.76], [2.36, 10.36, 8.41], [3.92, 7.19, 1.39], [1.0, 7.73, 3.76], [4.98, 9.66, 1.93], [0.11, 10.33, 3.27], [0.39, 1.87, 2.15], [6.9, 3.17, 7.21], [3.53, 3.29, 1.03], [0.8, 4.43, 7.97], [10.44, 0.23, 0.13], [6.87, 4.72, 0.45], [5.73, 6.82, 8.21], [2.72, 9.43, 3.24], [5.92, 0.6, 6.45], [8.04, 10.6, 5.02], [2.57, 9.74, 0.45], [1.11, 5.17, 5.54], [8.72, 4.87, 6.2], [1.99, 4.84, 2.89], [5.11, 6.37, 3.36], [2.2, 1.46, 10.75], [3.13, 0.49, 6.34], [6.23, 2.06, 4.06], [2.05, 7.8, 7.32], [2.68, 3.77, 9.51], [8.38, 6.74, 8.69], [0.03, 2.56, 9.73], [3.76, 7.58, 9.47], [3.46, 1.03, 2.98], [8.67, 1.71, 2.63], [9.88, 5.93, 3.0], [1.43, 6.95, 1.49], [1.05, 3.72, 0.75], [9.48, 3.02, 7.75], [10.55, 6.9, 7.44], [4.04, 2.96, 6.77], [8.65, 2.22, 5.45], [9.77, 7.71, 5.22], [3.37, 3.14, 4.41], [3.24, 5.38, 7.68], [7.45, 6.46, 4.81], [7.45, 4.06, 2.94], [10.35, 0.45, 5.74], [3.0, 6.91, 5.11], [7.63, 6.55, 1.94], [9.3, 4.11, 1.15], [1.45, 6.2, 9.74], [5.35, 5.33, 5.98], [4.6, 0.56, 8.74], [4.84, 5.13, 9.89], [1.24, 9.5, 5.5], [10.03, 6.35, 0.15]], "Si": [[5.82, 6.37, 4.84], [0.05, 3.0, 8.22], [8.4, 3.39, 6.6], [7.93, 4.94, 1.64], [5.08, 6.71, 9.72], [1.22, 9.33, 3.88], [2.28, 3.03, 10.88], [7.17, 2.45, 2.81], [4.0, 10.42, 2.94], [2.06, 5.09, 8.78], [8.76, 0.66, 6.03], [3.79, 10.66, 7.68]]}}, "density": {"method": "The volume that VASP's r²SCAN+rVV10 gave after the learned potential's quench.", "known_error": "It was 4% from the measured density (root mean square) in 45 oxide glasses and dense films.", "g_per_cm3": 6.78}, "thermal_conductivity": {"method": "Calculated by the harmonic theory of Allen and Feldman, in r²SCAN+rVV10 without spin, by our plane-wave PAW DFT code. That relaxed the cell's atoms again at its volume, to 0.003 eV/Å, and found its force constants by perturbation theory, at 500 eV and Γ. They were interpolated to 4×4×4 wavevectors, with the long-ranged forces of the Born charges. A mode's diffusivity sums its couplings to the others by the heat flux, and we gave that sum's delta function a Gaussian's standard deviation of 1.2 meV, which is four spacings of the lower half of the modes. The modes have Bose–Einstein statistics, and the structure is frozen at every temperature. Anharmonicity, the long free paths of sound waves, any electrons' heat and a film's interfaces are left out.", "known_error": "It usually reads low, and it failed its check on films. For about 55 bulk oxide glasses at room temperature, it gave a median 0.8 of the measured value, and 0.65 to 1.1 for eight in ten. About a quarter of those were measured as diffusivities, which we multiplied by our own heat capacities. For 19 oxide and nitride films the median was 0.8 too, but that range was 0.5 to 1.6, and it predicted the changes between one laboratory's films no better than assuming none. In–Zn and In–Ga–Zn oxides read 0.45 to 0.75, and no oxide of Hf or Zr could be checked. Other temperatures are nearly unchecked, and the cold values can be much lower still, as Si₃N₄'s was at 100 K.", "at_300_k_w_per_m_k": 0.651, "along_x_y_and_z_at_300_k_w_per_m_k": [0.694, 0.624, 0.636], "by_temperature_w_per_m_k": {"100 K": 0.329, "150 K": 0.447, "200 K": 0.536, "250 K": 0.602, "300 K": 0.651, "400 K": 0.717, "500 K": 0.755, "600 K": 0.78}}, "dielectric_response": {"method": "Perturbation theory in r²SCAN+rVV10 by our DFT code, on a shifted 2×2×2 mesh, with the ions' part from the harmonic modes at Γ. One soft mode can dominate that part in a cell.", "known_error": "These weren't themselves checked against measurements. In 356 oxide cells both constants were a median 2% above those of a method in VASP, whose static constant erred by about 25% against measured oxides. That one was 1.6 to 1.8 times too high for five of nine films with much La or Zr, and only 0.4 to 0.6 of the four highest measured constants, those of Nb₂O₅, SrTa₂O₆, LaLuO₃ and a bismuth borate.", "electronic_dielectric_constant": 3.53, "static_dielectric_constant": 12.5, "mean_born_charges_e": {"Hf": 4.78, "O": -2.16, "Si": 3.5}}, "run_times": ["r²SCAN+rVV10 relaxation, perturbation theory with a field and Allen–Feldman sums in our DFT code (102 atoms): 694 s on 16 vCPUs (AMD EPYC)."]}